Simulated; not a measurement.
{"formula": "Ca5Te3O14", "space_group": "Cmce", "property": "infrared spectrum", "method": {"name": "r²SCAN, from the harmonic vibrations at Γ and the Born charges", "program": "dft", "known_error": "In our tests of r²SCAN on 200 measured infrared and Raman lines of 41 crystals, half of the frequencies were within 1.6% and nine in ten within 7%, soft ones worst, but no intensity was compared with a measurement."}, "notes": ["By symmetry, the optical modes are 14Ag + 13B1g + 12B2g + 15B3g, seen in Raman spectra alone; 21B1u + 20B2u + 17B3u, seen in infrared spectra alone; and 17Au, seen in neither.", "Only a few kinds of bond are examined in naming a mode's motion, so it may also stretch others.", "The lines are at their harmonic, transverse frequencies. Stability away from Γ wasn't calculated. Intensities are areas, averaged over directions and for a mole of the formula as it's written. A relative one has the largest as 100, and is null where symmetry forbids the line. Brackets give the direction of the field that is absorbed. Only the main shares of the kinetic energy are given.", "The values leave out spin–orbit coupling.", "The remaining notes are on the crystal's structure and ground state.", "The gap in r²SCAN is typically 20 to 30% too narrow, by our tests."], "structure": {"cell": {"a": 10.443, "b": 10.397, "c": 10.477}, "sites": [["Ca", "4a", 0, 0, 0], ["Ca", "8e", 0.25, 0.0178, 0.25], ["Ca", "8f", 0, 0.2457, 0.7738], ["Te", "4b", 0.5, 0, 0], ["Te", "8c", 0.25, 0.25, 0], ["O", "8f", 0, 0.0552, 0.6695], ["O", "16g", 0.1272, 0.1206, 0.4367], ["O", "16g", 0.143, 0.1798, 0.1295], ["O", "16g", 0.165, 0.1317, 0.8879]], "relaxed_in": "r²SCAN", "starting_structure": "a calculated one from the Materials Project"}, "values": {"infrared_active_lines": 58, "strongest_line_cm-1": 334, "its_intensity_km_per_mol": 1515, "total_intensity_km_per_mol": 15642, "highest_polar_longitudinal_frequency_cm-1": 806, "lines": [{"frequency_cm-1": 45, "symmetry": "B1u (∥ c)", "relative_intensity": 3, "raman_active": false, "kinetic_energy": "Ca 92%"}, {"frequency_cm-1": 58, "symmetry": "B1g", "relative_intensity": null, "raman_active": true, "kinetic_energy": "Ca 63%, O 37%"}, {"frequency_cm-1": 58, "symmetry": "B2u (∥ b)", "relative_intensity": 12, "raman_active": false, "kinetic_energy": "Ca 89%"}, {"frequency_cm-1": 75, "symmetry": "B3u (∥ a)", "relative_intensity": 14, "raman_active": false, "kinetic_energy": "Ca 56%, O 25%, Te 19%"}, {"frequency_cm-1": 95, "symmetry": "Au", "relative_intensity": null, "raman_active": false, "kinetic_energy": "Te 68%, O 27%"}, {"frequency_cm-1": 106, "symmetry": "B1u (∥ c)", "relative_intensity": 0, "raman_active": false, "kinetic_energy": "Te 69%, O 27%"}, {"frequency_cm-1": 114, "symmetry": "Au", "relative_intensity": null, "raman_active": false, "kinetic_energy": "Te 53%, O 38%"}, {"frequency_cm-1": 117, "symmetry": "B3u (∥ a)", "relative_intensity": 24, "raman_active": false, "kinetic_energy": "Ca 69%, O 20%"}, {"frequency_cm-1": 120, "symmetry": "B2g", "relative_intensity": null, "raman_active": true, "kinetic_energy": "O 64%, Ca 36%"}, {"frequency_cm-1": 120, "symmetry": "B1u (∥ c)", "relative_intensity": 7, "raman_active": false, "kinetic_energy": "Ca 92%"}, {"frequency_cm-1": 123, "symmetry": "B3g", "relative_intensity": null, "raman_active": true, "kinetic_energy": "Ca 95%"}, {"frequency_cm-1": 124, "symmetry": "Au", "relative_intensity": null, "raman_active": false, "kinetic_energy": "Te 60%, O 24%, Ca 16%"}, {"frequency_cm-1": 131, "symmetry": "B1u (∥ c)", "relative_intensity": 0, "raman_active": false, "kinetic_energy": "Te 44%, Ca 41%"}, {"frequency_cm-1": 137, "symmetry": "B2u (∥ b)", "relative_intensity": 0, "raman_active": false, "kinetic_energy": "Te 65%, O 23%"}, {"frequency_cm-1": 137, "symmetry": "B1g", "relative_intensity": null, "raman_active": true, "kinetic_energy": "O 77%, Ca 23%"}, {"frequency_cm-1": 138, "symmetry": "Au", "relative_intensity": null, "raman_active": false, "kinetic_energy": "Ca 84%"}, {"frequency_cm-1": 139, "symmetry": "B3u (∥ a)", "relative_intensity": 9, "raman_active": false, "kinetic_energy": "Te 49%, Ca 33%, O 18%"}, {"frequency_cm-1": 144, "symmetry": "B2u (∥ b)", "relative_intensity": 7, "raman_active": false, "kinetic_energy": "Te 66%, O 27%"}, {"frequency_cm-1": 150, "symmetry": "B1u (∥ c)", "relative_intensity": 0, "raman_active": false, "kinetic_energy": "Te 62%, O 31%"}, {"frequency_cm-1": 152, "symmetry": "Ag", "relative_intensity": null, "raman_active": true, "kinetic_energy": "O 72%, Ca 28%"}, {"frequency_cm-1": 155, "symmetry": "B3u (∥ a)", "relative_intensity": 0, "raman_active": false, "kinetic_energy": "Te 56%, O 30%"}, {"frequency_cm-1": 159, "symmetry": "B2g", "relative_intensity": null, "raman_active": true, "kinetic_energy": "O 94%"}, {"frequency_cm-1": 162, "symmetry": "B1g", "relative_intensity": null, "raman_active": true, "kinetic_energy": "O 83%, Ca 17%"}, {"frequency_cm-1": 163, "symmetry": "Au", "relative_intensity": null, "raman_active": false, "kinetic_energy": "Ca 76%, O 19%"}, {"frequency_cm-1": 171, "symmetry": "B2u (∥ b)", "relative_intensity": 0, "raman_active": false, "kinetic_energy": "Te 46%, Ca 41%"}, {"frequency_cm-1": 172, "symmetry": "B3g", "relative_intensity": null, "raman_active": true, "kinetic_energy": "O 73%, Ca 27%"}, {"frequency_cm-1": 180, "symmetry": "Ag", "relative_intensity": null, "raman_active": true, "kinetic_energy": "Ca 72%, O 28%"}, {"frequency_cm-1": 182, "symmetry": "B2u (∥ b)", "relative_intensity": 0, "raman_active": false, "kinetic_energy": "Ca 43%, Te 37%, O 20%"}, {"frequency_cm-1": 184, "symmetry": "B1u (∥ c)", "relative_intensity": 2, "raman_active": false, "kinetic_energy": "Ca 53%, O 25%, Te 22%"}, {"frequency_cm-1": 196, "symmetry": "B3u (∥ a)", "relative_intensity": 0, "raman_active": false, "kinetic_energy": "Ca 52%, Te 32%, O 16%"}, {"frequency_cm-1": 197, "symmetry": "B2g", "relative_intensity": null, "raman_active": true, "kinetic_energy": "O 98%"}, {"frequency_cm-1": 200, "symmetry": "B1g", "relative_intensity": null, "raman_active": true, "kinetic_energy": "Ca 58%, O 42%"}, {"frequency_cm-1": 204, "symmetry": "B2u (∥ b)", "relative_intensity": 1, "raman_active": false, "kinetic_energy": "Ca 60%, Te 30%"}, {"frequency_cm-1": 208, "symmetry": "B2u (∥ b)", "relative_intensity": 3, "raman_active": false, "kinetic_energy": "Ca 70%, Te 24%"}, {"frequency_cm-1": 209, "symmetry": "B3g", "relative_intensity": null, "raman_active": true, "kinetic_energy": "O 55%, Ca 45%"}, {"frequency_cm-1": 210, "symmetry": "B1u (∥ c)", "relative_intensity": 9, "raman_active": false, "kinetic_energy": "Ca 75%"}, {"frequency_cm-1": 212, "symmetry": "B2g", "relative_intensity": null, "raman_active": true, "kinetic_energy": "Ca 51%, O 49%"}, {"frequency_cm-1": 222, "symmetry": "B3g", "relative_intensity": null, "raman_active": true, "kinetic_energy": "Ca 57%, O 43%"}, {"frequency_cm-1": 225, "symmetry": "B1u (∥ c)", "relative_intensity": 18, "raman_active": false, "kinetic_energy": "Ca 70%, O 22%"}, {"frequency_cm-1": 226, "symmetry": "Ag", "relative_intensity": null, "raman_active": true, "kinetic_energy": "Ca 62%, O 38%"}, {"frequency_cm-1": 228, "symmetry": "B1g", "relative_intensity": null, "raman_active": true, "kinetic_energy": "O 70%, Ca 30%"}, {"frequency_cm-1": 230, "symmetry": "B3u (∥ a)", "relative_intensity": 0, "raman_active": false, "kinetic_energy": "Ca 48%, O 37%, Te 15%"}, {"frequency_cm-1": 232, "symmetry": "Au", "relative_intensity": null, "raman_active": false, "kinetic_energy": "O 54%, Te 44%"}, {"frequency_cm-1": 247, "symmetry": "B3u (∥ a)", "relative_intensity": 50, "raman_active": false, "kinetic_energy": "Ca 37%, O 33%, Te 30%"}, {"frequency_cm-1": 249, "symmetry": "B2u (∥ b)", "relative_intensity": 43, "raman_active": false, "kinetic_energy": "Ca 72%, O 24%"}, {"frequency_cm-1": 258, "symmetry": "Au", "relative_intensity": null, "raman_active": false, "kinetic_energy": "O 58%, Te 27%, Ca 16%"}, {"frequency_cm-1": 266, "symmetry": "B1u (∥ c)", "relative_intensity": 1, "raman_active": false, "kinetic_energy": "Te 51%, O 41%"}, {"frequency_cm-1": 268, "symmetry": "B3u (∥ a)", "relative_intensity": 5, "raman_active": false, "kinetic_energy": "O 79%"}, {"frequency_cm-1": 271, "symmetry": "Ag", "relative_intensity": null, "raman_active": true, "kinetic_energy": "O 58%, Ca 42%"}, {"frequency_cm-1": 272, "symmetry": "B1g", "relative_intensity": null, "raman_active": true, "kinetic_energy": "Ca 88%"}, {"frequency_cm-1": 275, "symmetry": "Ag", "relative_intensity": null, "raman_active": true, "kinetic_energy": "Ca 73%, O 27%"}, {"frequency_cm-1": 280, "symmetry": "Au", "relative_intensity": null, "raman_active": false, "kinetic_energy": "Ca 49%, O 46%"}, {"frequency_cm-1": 289, "symmetry": "B3g", "relative_intensity": null, "raman_active": true, "kinetic_energy": "Ca 83%, O 17%"}, {"frequency_cm-1": 290, "symmetry": "B2u (∥ b)", "relative_intensity": 4, "raman_active": false, "kinetic_energy": "O 66%, Ca 21%"}, {"frequency_cm-1": 292, "symmetry": "B1u (∥ c)", "relative_intensity": 71, "raman_active": false, "kinetic_energy": "Ca 56%, O 37%"}, {"frequency_cm-1": 296, "symmetry": "B2g", "relative_intensity": null, "raman_active": true, "kinetic_energy": "Ca 94%"}, {"frequency_cm-1": 296, "symmetry": "B3g", "relative_intensity": null, "raman_active": true, "kinetic_energy": "O 50%, Ca 50%"}, {"frequency_cm-1": 298, "symmetry": "B3u (∥ a)", "relative_intensity": 5, "raman_active": false, "kinetic_energy": "O 80%"}, {"frequency_cm-1": 307, "symmetry": "Au", "relative_intensity": null, "raman_active": false, "kinetic_energy": "O 81%, Te 17%"}, {"frequency_cm-1": 307, "symmetry": "Ag", "relative_intensity": null, "raman_active": true, "kinetic_energy": "O 91%"}, {"frequency_cm-1": 308, "symmetry": "B1u (∥ c)", "relative_intensity": 4, "raman_active": false, "kinetic_energy": "O 53%, Te 34%"}, {"frequency_cm-1": 310, "symmetry": "B3g", "relative_intensity": null, "raman_active": true, "kinetic_energy": "O 82%, Ca 18%"}, {"frequency_cm-1": 318, "symmetry": "B2u (∥ b)", "relative_intensity": 18, "raman_active": false, "kinetic_energy": "O 64%, Te 20%, Ca 16%"}, {"frequency_cm-1": 321, "symmetry": "B2g", "relative_intensity": null, "raman_active": true, "kinetic_energy": "O 98%"}, {"frequency_cm-1": 326, "symmetry": "B1g", "relative_intensity": null, "raman_active": true, "kinetic_energy": "O 83%, Ca 17%"}, {"frequency_cm-1": 327, "symmetry": "B1u (∥ c)", "relative_intensity": 6, "raman_active": false, "kinetic_energy": "O 84%"}, {"frequency_cm-1": 329, "symmetry": "B3u (∥ a)", "relative_intensity": 61, "raman_active": false, "kinetic_energy": "O 67%, Te 17%, Ca 16%"}, {"frequency_cm-1": 331, "symmetry": "B3u (∥ a)", "relative_intensity": 29, "raman_active": false, "kinetic_energy": "O 87%"}, {"frequency_cm-1": 334, "symmetry": "B2u (∥ b)", "relative_intensity": 100, "raman_active": false, "kinetic_energy": "O 66%, Te 18%, Ca 16%"}, {"frequency_cm-1": 338, "symmetry": "Au", "relative_intensity": null, "raman_active": false, "kinetic_energy": "O 74%, Ca 16%"}, {"frequency_cm-1": 346, "symmetry": "B3g", "relative_intensity": null, "raman_active": true, "kinetic_energy": "O 92%"}, {"frequency_cm-1": 347, "symmetry": "Ag", "relative_intensity": null, "raman_active": true, "kinetic_energy": "O 88%"}, {"frequency_cm-1": 358, "symmetry": "Au", "relative_intensity": null, "raman_active": false, "kinetic_energy": "O 77%"}, {"frequency_cm-1": 360, "symmetry": "B1u (∥ c)", "relative_intensity": 0, "raman_active": false, "kinetic_energy": "O 45%, Ca 39%, Te 16%"}, {"frequency_cm-1": 361, "symmetry": "B1u (∥ c)", "relative_intensity": 0, "raman_active": false, "kinetic_energy": "O 92%"}, {"frequency_cm-1": 365, "symmetry": "B2u (∥ b)", "relative_intensity": 13, "raman_active": false, "kinetic_energy": "O 82%, Te 16%"}, {"frequency_cm-1": 379, "symmetry": "B2u (∥ b)", "relative_intensity": 4, "raman_active": false, "kinetic_energy": "O 88%"}, {"frequency_cm-1": 386, "symmetry": "B1g", "relative_intensity": null, "raman_active": true, "kinetic_energy": "O 99%"}, {"frequency_cm-1": 390, "symmetry": "B2g", "relative_intensity": null, "raman_active": true, "kinetic_energy": "O 94%"}, {"frequency_cm-1": 398, "symmetry": "B1u (∥ c)", "relative_intensity": 2, "raman_active": false, "kinetic_energy": "O 71%, Te 25%"}, {"frequency_cm-1": 403, "symmetry": "B1g", "relative_intensity": null, "raman_active": true, "kinetic_energy": "O 99%"}, {"frequency_cm-1": 404, "symmetry": "Au", "relative_intensity": null, "raman_active": false, "kinetic_energy": "O 67%, Te 31%"}, {"frequency_cm-1": 413, "symmetry": "B3u (∥ a)", "relative_intensity": 33, "raman_active": false, "kinetic_energy": "O 83%"}, {"frequency_cm-1": 418, "symmetry": "B2u (∥ b)", "relative_intensity": 34, "raman_active": false, "kinetic_energy": "O 71%, Te 19%"}, {"frequency_cm-1": 425, "symmetry": "B2g", "relative_intensity": null, "raman_active": true, "kinetic_energy": "O 99%"}, {"frequency_cm-1": 433, "symmetry": "B3u (∥ a)", "relative_intensity": 6, "raman_active": false, "kinetic_energy": "O 62%, Te 25%"}, {"frequency_cm-1": 436, "symmetry": "Au", "relative_intensity": null, "raman_active": false, "kinetic_energy": "O 84%"}, {"frequency_cm-1": 440, "symmetry": "B3g", "relative_intensity": null, "raman_active": true, "kinetic_energy": "O 99%"}, {"frequency_cm-1": 450, "symmetry": "Ag", "relative_intensity": null, "raman_active": true, "kinetic_energy": "O 100%"}, {"frequency_cm-1": 454, "symmetry": "B3g", "relative_intensity": null, "raman_active": true, "kinetic_energy": "O 96%"}, {"frequency_cm-1": 457, "symmetry": "B2u (∥ b)", "relative_intensity": 0, "raman_active": false, "kinetic_energy": "O 70%, Te 21%"}, {"frequency_cm-1": 457, "symmetry": "B1u (∥ c)", "relative_intensity": 8, "raman_active": false, "kinetic_energy": "O 87%"}, {"frequency_cm-1": 458, "symmetry": "Ag", "relative_intensity": null, "raman_active": true, "kinetic_energy": "O 100%"}, {"frequency_cm-1": 459, "symmetry": "B1g", "relative_intensity": null, "raman_active": true, "kinetic_energy": "O 99%"}, {"frequency_cm-1": 470, "symmetry": "B3u (∥ a)", "relative_intensity": 0, "raman_active": false, "kinetic_energy": "O 61%, Te 35%"}, {"frequency_cm-1": 473, "symmetry": "B2g", "relative_intensity": null, "raman_active": true, "kinetic_energy": "O 100%"}, {"frequency_cm-1": 475, "symmetry": "Ag", "relative_intensity": null, "raman_active": true, "kinetic_energy": "O 99%"}, {"frequency_cm-1": 487, "symmetry": "B3g", "relative_intensity": null, "raman_active": true, "kinetic_energy": "O 94%"}, {"frequency_cm-1": 493, "symmetry": "Au", "relative_intensity": null, "raman_active": false, "kinetic_energy": "O 69%, Te 29%"}, {"frequency_cm-1": 504, "symmetry": "B1u (∥ c)", "relative_intensity": 59, "raman_active": false, "kinetic_energy": "O 58%, Te 37%"}, {"frequency_cm-1": 526, "symmetry": "B2u (∥ b)", "relative_intensity": 4, "raman_active": false, "kinetic_energy": "O 76%, Te 23%"}, {"frequency_cm-1": 597, "symmetry": "B1g", "relative_intensity": null, "raman_active": true, "kinetic_energy": "O 100%", "motion": "stretches Te–O"}, {"frequency_cm-1": 608, "symmetry": "Ag", "relative_intensity": null, "raman_active": true, "kinetic_energy": "O 100%", "motion": "stretches Te–O"}, {"frequency_cm-1": 623, "symmetry": "B3u (∥ a)", "relative_intensity": 8, "raman_active": false, "kinetic_energy": "O 88%", "motion": "stretches Te–O"}, {"frequency_cm-1": 623, "symmetry": "B3g", "relative_intensity": null, "raman_active": true, "kinetic_energy": "O 99%", "motion": "stretches Te–O"}, {"frequency_cm-1": 625, "symmetry": "Au", "relative_intensity": null, "raman_active": false, "kinetic_energy": "O 87%", "motion": "stretches Te–O"}, {"frequency_cm-1": 625, "symmetry": "B2g", "relative_intensity": null, "raman_active": true, "kinetic_energy": "O 100%", "motion": "stretches Te–O"}, {"frequency_cm-1": 640, "symmetry": "B1u (∥ c)", "relative_intensity": 75, "raman_active": false, "kinetic_energy": "O 89%", "motion": "stretches Te–O"}, {"frequency_cm-1": 645, "symmetry": "B1g", "relative_intensity": null, "raman_active": true, "kinetic_energy": "O 100%", "motion": "stretches Te–O"}, {"frequency_cm-1": 645, "symmetry": "B2g", "relative_intensity": null, "raman_active": true, "kinetic_energy": "O 100%", "motion": "stretches Te–O"}, {"frequency_cm-1": 652, "symmetry": "Ag", "relative_intensity": null, "raman_active": true, "kinetic_energy": "O 100%", "motion": "stretches Te–O"}, {"frequency_cm-1": 660, "symmetry": "B2u (∥ b)", "relative_intensity": 77, "raman_active": false, "kinetic_energy": "O 88%", "motion": "stretches Te–O"}, {"frequency_cm-1": 672, "symmetry": "B3u (∥ a)", "relative_intensity": 77, "raman_active": false, "kinetic_energy": "O 91%", "motion": "stretches Te–O"}, {"frequency_cm-1": 681, "symmetry": "B3g", "relative_intensity": null, "raman_active": true, "kinetic_energy": "O 100%", "motion": "stretches Te–O"}, {"frequency_cm-1": 688, "symmetry": "B2u (∥ b)", "relative_intensity": 2, "raman_active": false, "kinetic_energy": "O 90%", "motion": "stretches Te–O"}, {"frequency_cm-1": 690, "symmetry": "B1u (∥ c)", "relative_intensity": 1, "raman_active": false, "kinetic_energy": "O 89%", "motion": "stretches Te–O"}, {"frequency_cm-1": 690, "symmetry": "Au", "relative_intensity": null, "raman_active": false, "kinetic_energy": "O 89%", "motion": "stretches Te–O"}, {"frequency_cm-1": 723, "symmetry": "Au", "relative_intensity": null, "raman_active": false, "kinetic_energy": "O 96%", "motion": "stretches Te–O"}, {"frequency_cm-1": 724, "symmetry": "B3u (∥ a)", "relative_intensity": 37, "raman_active": false, "kinetic_energy": "O 96%", "motion": "stretches Te–O"}, {"frequency_cm-1": 731, "symmetry": "B1u (∥ c)", "relative_intensity": 33, "raman_active": false, "kinetic_energy": "O 91%", "motion": "stretches Te–O"}, {"frequency_cm-1": 738, "symmetry": "Ag", "relative_intensity": null, "raman_active": true, "kinetic_energy": "O 100%", "motion": "stretches Te–O"}, {"frequency_cm-1": 750, "symmetry": "B2u (∥ b)", "relative_intensity": 36, "raman_active": false, "kinetic_energy": "O 91%", "motion": "stretches Te–O"}, {"frequency_cm-1": 759, "symmetry": "B3g", "relative_intensity": null, "raman_active": true, "kinetic_energy": "O 96%", "motion": "stretches Te–O"}, {"frequency_cm-1": 777, "symmetry": "B1g", "relative_intensity": null, "raman_active": true, "kinetic_energy": "O 100%", "motion": "stretches Te–O"}, {"frequency_cm-1": 782, "symmetry": "B1u (∥ c)", "relative_intensity": 11, "raman_active": false, "kinetic_energy": "O 93%", "motion": "stretches Te–O"}, {"frequency_cm-1": 785, "symmetry": "B2g", "relative_intensity": null, "raman_active": true, "kinetic_energy": "O 98%", "motion": "stretches Te–O"}, {"frequency_cm-1": 788, "symmetry": "B2u (∥ b)", "relative_intensity": 3, "raman_active": false, "kinetic_energy": "O 89%", "motion": "stretches Te–O"}, {"frequency_cm-1": 827, "symmetry": "Ag", "relative_intensity": null, "raman_active": true, "kinetic_energy": "O 100%", "motion": "stretches Te–O"}, {"frequency_cm-1": 831, "symmetry": "B3g", "relative_intensity": null, "raman_active": true, "kinetic_energy": "O 99%", "motion": "stretches Te–O"}]}, "ground_state": {"method": "r²SCAN", "program": "dft", "energy_above_hull_meV_per_atom": 0, "magnetic_order": "none"}, "notes_on_the_results": {"notes": ["The Born charges, as means over directions and each element's atoms, are 2.52 for Ca, 5.19 for Te and −2.01 for O. A line's dipole needn't follow from the mean Born charges, since their principal values run from 1.95 to 2.90 for Ca, from 4.13 to 5.99 for Te and from −3.44 to −1.36 for O."]}, "run_times": {"this_property": ["r²SCAN DFPT Γ-point phonons, permittivity and Born charges with their ground state (44 atoms, 32 k-points, further k-points of its own for the field's response): 2.1 min on 16 vCPUs (AMD EPYC)."]}}